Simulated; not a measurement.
{"formula": "Ba3SrGe2O8", "space_group": "P-3m1", "property": "effective masses", "method": {"name": "r²SCAN without spin–orbit coupling or phonons, as the bare bands' conductivity masses, averaged over each edge's carriers at 300 K", "program": "The DFT code and BoltzTraP2 26.3.1", "known_error": "We have no test on bands as narrow as its holes', whose masses depend strongly on the functional, and whose real carriers often hop as small polarons, while in our tests the electrons' masses of 12 semiconductors were 8% off HSE06's."}, "notes": ["A carrier's mass is the harmonic mean over directions.", "The distance to the next band is the least at one k-point, among the states within 0.1 eV of the edge.", "The remaining notes are on the crystal's structure and ground state.", "The gap in r²SCAN is typically 20 to 30% too narrow, by our tests."], "structure": {"cell": {"a": 5.999, "c": 7.609}, "sites": [["Ba", "1a", 0, 0, 0], ["Ba", "2d", "1/3", "2/3", 0.3351], ["Sr", "1b", 0, 0, 0.5], ["Ge", "2d", "1/3", "2/3", 0.794], ["O", "2d", "1/3", "2/3", 0.0207], ["O", "6i", 0.1771, 0.8229, 0.7026]], "relaxed_in": "r²SCAN", "starting_structure": "a calculated one from the Alexandria database"}, "values": {"electron_mass_mₑ": 0.41, "electron_density_of_states_mass_mₑ": 0.41, "effective_density_of_conduction_states_at_300_K_per_cm3": 6.5e+18, "conduction_bottom_at": "Γ", "distance_to_the_next_conduction_band_eV": 0.6, "hole_mass_mₑ": 5.9, "hole_masses_by_direction_mₑ": {"in the ab plane": 11, "along c": 3.1}, "hole_density_of_states_mass_mₑ": 9.8, "effective_density_of_valence_states_at_300_K_per_cm3": 7.6e+20, "valence_top_at": "Γ", "distance_to_the_next_valence_band_eV": 0.0}, "ground_state": {"method": "r²SCAN", "program": "dft", "energy_above_hull_meV_per_atom": 36, "magnetic_order": "none"}, "notes_on_the_results": {"notes": ["Two bands meet at the valence top."]}, "run_times": {"this_property": ["r²SCAN single point with band energies, 2 runs (14 atoms, 36 k-points): 7 s (bands at 3 k-points) and 12 s (bands at 38 k-points) on 4 vCPUs (AMD EPYC).", "r²SCAN single point with band energies, 4 runs (14 atoms, 36 k-points): from 10 s (bands at 109 k-points) to 20 s (bands at 320 k-points) on 16 vCPUs (AMD EPYC), summing to 52 s.", "BoltzTraP2, band interpolation and Boltzmann transport (14 atoms, 10 bands, 338 irreducible k-points): 14 s on 4 vCPUs (AMD EPYC).", "Together these used 16 vCPU-minutes."]}}